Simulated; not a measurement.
{"formula": "MgMnCu4", "space_group": "F-43m", "property": "magnetocrystalline anisotropy and orbital moments", "method": {"name": "r²SCAN with spin–orbit coupling, by second variation with a local stand-in for r²SCAN's exchange–correlation kernel in the spins' response", "program": "dft", "known_error": "We haven't tested its orbital moments against measurements."}, "notes": ["Orbital moments are means over a site's atoms, within atomic spheres, in second variation, and positive where parallel to the atom's spin.", "The finest k-mesh has 512 points, with 57 empty bands and a smearing of 0.1 eV.", "The remaining notes are on the crystal's structure and ground state.", "r²SCAN can give a metal moments that are too large, or that the real one lacks, and can choose the wrong order."], "structure": {"cell": {"a": 6.869}, "sites": [["Mg", "4a", 0, 0, 0], ["Mn", "4c", 0.25, 0.25, 0.25], ["Cu", "16e", 0.6249, 0.6249, 0.6249]], "relaxed_in": "r²SCAN", "starting_structure": "a calculated one from the Alexandria database"}, "values": {"anisotropy_constant_MJ_per_m3": null, "spin_magnetisation_T": 0.59, "orbital_moments_μB": {"spins along a": {"Mn": 0.003, "Cu": 0.003}}}, "ground_state": {"method": "r²SCAN", "program": "dft", "energy_above_hull_meV_per_atom": 26, "magnetic_order": "ferromagnetic"}, "notes_on_the_results": {"notes": ["Spin–orbit coupling is added to the collinear state by second variation. In r²SCAN the spin moments within atomic spheres are Mg −0.07, Mn 4.18 μB.", "The crystal and its order are cubic, so to second order in the coupling no direction is favoured. The fourth-order constant that is left isn't calculated. In a metal it is usually some hundredths of a MJ/m³, but can be much more where an atom has a large orbital moment."]}, "run_times": {"this_property": ["r²SCAN single point with force-theorem magnetic anisotropy (6 atoms, 8×8×8 k-mesh, spin-polarised): 39 s on 4 vCPUs (AMD EPYC)."]}}